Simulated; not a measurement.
{"formula": "SrCdP4O12", "space_group": "P2_1/c", "property": "effective masses", "method": {"name": "r²SCAN without spin–orbit coupling or phonons, as the bare bands' conductivity masses, averaged over each edge's carriers at 300 K", "program": "The DFT code and BoltzTraP2 26.3.1", "known_error": "We have no test on bands as narrow as its holes', whose masses depend strongly on the functional, and whose real carriers often hop as small polarons, while in our tests the electrons' masses of 12 semiconductors were 8% off HSE06's."}, "notes": ["A carrier's mass is the harmonic mean over directions.", "The distance to the next band is the least at one k-point, among the states within 0.1 eV of the edge.", "A density-of-states mass gives the effective density of states at 300 K, and can lie under the conductivity mass where a band isn't parabolic.", "Values are capped at 50 mₑ. A heavier mass is only rough, and the interpolation's noise can make it far too light.", "Coordinates of k are in the reciprocal axes of the conventional cell.", "The remaining notes are on the crystal's structure and ground state.", "The gap in r²SCAN is typically 20 to 30% too narrow, by our tests."], "structure": {"cell": {"a": 7.095, "b": 9.073, "c": 16.327, "beta": 114.82}, "sites": [["Sr", "4e", 0.1504, 0.1065, 0.1341], ["Cd", "4e", 0.3459, 0.742, 0.8456], ["P", "4e", 0.0899, 0.099, 0.3201], ["P", "4e", 0.2752, 0.7444, 0.5447], ["P", "4e", 0.3051, 0.1577, 0.9384], ["P", "4e", 0.3099, 0.5106, 0.1758], ["O", "4e", 0.01, 0.7068, 0.2552], ["O", "4e", 0.0738, 0.503, 0.1613], ["O", "4e", 0.1425, 0.646, 0.5711], ["O", "4e", 0.1757, 0.0383, 0.8809], ["O", "4e", 0.1968, 0.1822, 0.4142], ["O", "4e", 0.2019, 0.7307, 0.9455], ["O", "4e", 0.2412, 0.5012, 0.8062], ["O", "4e", 0.2975, 0.5952, 0.0881], ["O", "4e", 0.3637, 0.1453, 0.6663], ["O", "4e", 0.381, 0.1453, 0.0388], ["O", "4e", 0.4372, 0.5939, 0.2598], ["O", "4e", 0.4941, 0.1828, 0.9101]], "relaxed_in": "r²SCAN", "starting_structure": "a calculated one from the Materials Project"}, "values": {"electron_mass_mₑ": 0.57, "electron_masses_by_direction_mₑ": {"at 9° from the normal to the ab plane": 0.54, "along b": 0.56, "at 9° from a": 0.6}, "electron_density_of_states_mass_mₑ": 0.56, "effective_density_of_conduction_states_at_300_K_per_cm3": 1e+19, "conduction_bottom_at": "Γ", "distance_to_the_next_conduction_band_eV": 0.51, "hole_mass_mₑ": 48, "hole_masses_by_direction_mₑ": {"along b": 28, "at 8° from the normal to the ab plane": 47, "at 8° from a": "over 50"}, "hole_density_of_states_mass_mₑ": 23, "effective_density_of_valence_states_at_300_K_per_cm3": 2.7e+21, "valence_top_at": "near k = (0.13, 0.33, −0.13)", "distance_to_the_next_valence_band_eV": 0.0}, "ground_state": {"method": "r²SCAN", "program": "dft", "energy_above_hull_meV_per_atom": 0, "magnetic_order": "none"}, "notes_on_the_results": {"notes": ["Holes, whose edge lies at a point near k = (0.13, 0.33, −0.13): 28.0 mₑ along b, 47.1 at 8° from the normal to the ab plane and 170 at 8° from a, with a harmonic mean of 47.6. Their density-of-states mass, with all bands and valleys, is 22.6 mₑ. At the edge's own wavevector, the next band lies 0.02 eV lower. Among the states within 0.1 eV of the edge, that vertical distance falls to zero."]}, "run_times": {"this_property": ["r²SCAN single point with band energies, 7 runs (72 atoms, 12 k-points): from 15 s (bands at 1 k-point) to 3.1 min (bands at 320 k-points) on 16 vCPUs (AMD EPYC), summing to 11 min.", "BoltzTraP2, band interpolation and Boltzmann transport (72 atoms, 21 bands, 365 irreducible k-points): 12 s on 4 vCPUs (AMD EPYC).", "Together these used 2.9 vCPU-hours."]}}